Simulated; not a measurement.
{"formula": "YIrAl4Ge2", "space_group": "R-3m", "property": "optical response and colour of a metal", "method": {"name": "r²SCAN", "program": "dft", "known_error": "In our tests on 21 metals, its reflectance near 633 nm missed the measured one by 4 percentage points in the median, but by 19 to 28 in copper, TiN and AuAl₂, and in an earlier test by 38 in VN."}, "notes": ["The spectrum is that of independent particles, without local fields or spin–orbit coupling. The free electrons' damping isn't calculated, but taken as 0.1 eV. The transitions between bands are smeared by 0.1 eV, and their lifetimes, which would smooth peaks and dips, are left out.", "A reflectance is a flat surface's at normal incidence, and the colour is that of its mirror reflection in daylight. They and ε are means over polarisations. The film is free-standing and has that mean ε, and the sunlight is AM1.5G. The sphere is far smaller than the wavelength, and a value for a range is a mean over photon energy.", "The lowest plasmon is taken as the first energy at which ε₁ rises through zero with an ε₂ under 2, or under 5 if that zero is sharp. The strongest peak of energy loss can lie far higher. Over 8 eV ε₁ often grazes zero, so the plasmon can be many eV wide, and another zero could have counted. Its energy hasn't been tested against measurement."], "values": {"unscreened_plasma_energy_of_free_electrons_eV": 3.75, "least_unscreened_plasma_energy_over_polarisations_eV": 2.96, "polarisation_of_plasmon_and_onset": "across c", "lowest_plasmon_eV": 16.59, "interband_onset_eV": null, "reflectance_percent": {"450 nm": 50, "550 nm": 57, "633 nm": 56, "650 nm": 55}, "permittivity_at_633_nm": {"ε1": 10, "ε2": 30}, "interband_ε2": {"0.5 eV": 12, "0.75 eV": 16, "1 eV": 15, "1.25 eV": 12, "1.5 eV": 14, "2 eV": 30, "3 eV": 13, "5 eV": 9.6}, "colour_CIELAB": {"L*": 80, "a*": -2, "b*": 6, "C*": 6}, "sunlight_absorbed_by_an_opaque_piece_percent": 49, "daylight_through_a_10_nm_film_percent": 18, "width_of_hyperbolic_range_eV": 0.0, "absorption_of_a_small_sphere_in_water_um2_per_um3": {"400 to 700 nm": 14, "700 to 1350 nm": 4.0}, "mean_interband_ε2_from_800_to_2500_nm": 14}, "structure": {"cell": {"a": 4.11, "c": 31.561}, "sites": [["Y", "3a", 0, 0, 0], ["Ir", "3b", 0, 0, 0.5], ["Al", "6c", 0, 0, 0.1926], ["Al", "6c", 0, 0, 0.4203], ["Ge", "6c", 0, 0, 0.278]], "relaxed_in": "r²SCAN", "starting_structure": "a guess, made by putting other elements into another crystal's structure, and relaxing or resizing it with learned potentials"}, "ground_state": {"method": "r²SCAN", "program": "dft", "energy_above_hull_meV_per_atom": 0, "magnetic_order": "none"}, "notes_on_the_results": {"notes": ["The free electrons' plasma energy is 3.75 eV (4.1 across c and 3.0 along c). The plasmon is given for light polarised across c, where the crystal conducts best. That polarisation's ε₁ first rises through zero at 0.80 eV, but with an ε₂ of 16 that is too damped to count as a plasmon. The lowest zero that is sharp, or has little loss, is the plasmon at 16.59 eV.", "Up to 8 eV, the mean ε₂ of the transitions between bands has local peaks of 16 at 0.8 eV and 30 at 2.0 eV. For light polarised across c, the ε₂ of the transitions between bands is already over 1 at 0.3 eV, the lowest energy that is looked at, so no onset is given. A clear window, in which it stays under 1 just above the plasmon, is looked for only where the plasmon lies under 5 eV.", "At 633 nm, depending on the polarisation, it reflects 58% across c and 53% along c, a contrast of 4 points by the unrounded values.", "The absorption of a small sphere of it in water has no strong, clear peak between 0.5 and 5 eV, but rises to 55 μm² per μm³ by 5 eV. The sphere's plasmon needs ε₁ near −3.5 and a small ε₂.", "From 3.16 eV to 4.03 eV, ε₁ is negative for one polarisation and positive for another, and that is the widest of several such stretches. But to count as hyperbolic it has to be larger in size than ε₂ in both, and no such range is 0.05 eV wide. Within that stretch it comes nearest at 3.32 eV, where ε is 4.7 + 11i across c and −1.8 + 15i along c."]}, "run_times": {"this_property": ["r²SCAN single point with independent-particle optics (8 atoms, 432 k-points, 90 bands, k·p interpolation between the k-points): 66 s on 4 vCPUs (AMD EPYC)."]}}